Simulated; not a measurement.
{"formula": "La2WC3", "space_group": "Cmce", "property": "relaxed structure and formation energy", "method": {"name": "r²SCAN", "program": "dft", "known_error": "On alloys and other crystals with few anions or none in our tests, it missed measured formation enthalpies by 0.05 eV per atom and volumes by 1.5% on average. Its competing phases and elements may have used any of our builds. Put on one zero, their energies agreed within 0.13 meV per atom in nine of ten, but about one magnetic run in fifty ended in another state."}, "notes": ["The values with spin–orbit coupling rest on a further run, with no atom moved. All the others leave it out.", "The hull is built from a list of measured and predicted phases of these elements, in the same method. Most of those were relaxed by a learned potential and then loosely by DFT, which in a few left the potential's cell as it was.", "In our tests the cohesive energies of 22 transition metals missed by 0.4 eV per atom on average, and a compound carries its elements' errors in proportion.", "A label such as La1 counts that element's sites, in the structure's order.", "The formation energy is relative to double hcp La, bcc W and graphite.", "Our list of phases has no other structure of this formula, so none was compared.", "In an intermetallic compound, boride, carbide or silicide of a transition metal, the gap in r²SCAN can be too wide as well as too narrow."], "caution": "Some of these results are doubtful; see the notes after them.", "values": {"formation_energy_eV_per_atom": -0.287, "energy_above_hull_meV_per_atom": 0, "cohesive_energy_eV_per_atom": 6.73, "band_gap_eV": 0.29, "gap_is_direct": false, "least_direct_gap_eV": 0.37, "density_g_per_cm3": 7.53, "volume_Å3_per_atom": 18.28, "magnetic_order": "none", "formation_energy_with_spin_orbit_eV_per_atom": -0.28, "band_gap_with_spin_orbit_eV": 0.3, "least_direct_gap_with_spin_orbit_eV": 0.37, "dimensions_of_bonding": 3, "is_polar": false, "nearest_neighbours_Å": {"W–C": 1.93, "La–C": 2.63}, "neighbours": {"La1": "9 C (5 at 2.66 to 3.01 and 4 at 3.47 to 3.52 Å), 4 W (1 at 3.38, 1 at 3.43 and 2 at 3.78 Å) and 6 La at 3.72 to 3.98 Å", "La2": "7 C at 2.63 to 3.03 Å, 4 W (1 at 3.33, 2 at 3.41 and 1 at 3.57 Å) and 4 La (1 at 3.72 and 3 at 3.77 Å) [distorted LaC₇ pentagonal bipyramid]", "W": "4 C (1 at 1.93, 2 at 1.96 and 1 at 1.97 Å), 8 La at 3.33 to 3.78 Å and 2 W at 3.74 Å [WC₄ tetrahedron, angles 99 to 114°]", "C1": "2 W at 1.96 Å (146° apart) and 6 La (2 at 2.75, 2 at 3.47 and 2 at 3.52 Å)", "C2": "1 W at 1.97 Å and 5 La at 2.63 to 3.01 Å", "C3": "1 W at 1.93 Å and 5 La at 2.66 to 3.03 Å"}, "lowest_mixture_of_other_formulas": [{"formula": "La2W2C3", "space_group": "P2_1/c", "share_of_atoms": 0.467, "formation_energy_eV_per_atom": -0.262, "structure_is_by_analogy": true}, {"formula": "La4C7", "space_group": "P2_1/c", "share_of_atoms": 0.367, "formation_energy_eV_per_atom": -0.325, "structure_is_by_analogy": true}, {"formula": "La2WC2", "space_group": "P4_2/mnm", "share_of_atoms": 0.167, "formation_energy_eV_per_atom": -0.273, "structure_is_by_analogy": true}], "energy_above_that_mixture_meV_per_atom": 0}, "structure": {"cell": {"a": 5.956, "b": 11.509, "c": 12.801}, "sites": [["La", "8f", 0, 0.0476, 0.1469], ["La", "8f", 0, 0.1384, 0.5784], ["W", "8f", 0, 0.2501, 0.8383], ["C", "8e", 0.25, 0.3003, 0.25], ["C", "8f", 0, 0.0821, 0.369], ["C", "8f", 0, 0.1555, 0.963]], "relaxed_in": "r²SCAN", "before_relaxation": {"source": "a calculated one from the Alexandria database", "space_group": "Cmce", "cell": {"a": 5.951, "b": 11.539, "c": 12.8}, "sites": [["La", "8f", 0, 0.0465, 0.1474], ["La", "8f", 0, 0.1382, 0.5781], ["W", "8f", 0, 0.2494, 0.8383], ["C", "8e", 0.25, 0.3048, 0.25], ["C", "8f", 0, 0.0815, 0.3684], ["C", "8f", 0, 0.1556, 0.9646]]}}, "notes_on_the_results": {"notes": ["DFT reaches this structure both by itself and after a learned potential has taken the relaxation's first steps. No distortion of lower symmetry was looked for, except any that an order of spins or orbitals brings, so the crystal may be unstable against one.", "With a gap as narrow as this crystal's, r²SCAN can put the wrong valley lowest, as it does in Ge.", "Through its 9 C, La1 shares faces with 6 La and 2 W, edges with 5 La and 2 W, and corners with 10 La and 3 W. Through its 7 C, La2 shares faces with 4 La, edges with 5 La and 4 W, and corners with 8 La and 1 W. Through its 4 C, W shares faces with 2 La, edges with 6 La, and corners with 4 La and 2 W (W–C–W 146°).", "No moments survive from a start with parallel spins.", "The band gap is indirect, from Γ to the zone-boundary point k = (0, 1, 0). The least direct gap lies at the zone-boundary point k = (0, 1, 0). Here k is in the reciprocal axes of the conventional cell."]}, "run_times": {"relaxation_and_ground_state": ["The learned potential PET-MAD, first guess at the structure, which DFT may not use (24 atoms): 17 s on 4 vCPUs (AMD EPYC).", "r²SCAN single point, 5 runs (24 atoms): from 13 s (30 k-points) to 35 s (24 k-points, spin-polarised) on 4 vCPUs (Intel Xeon), summing to 1.9 min.", "r²SCAN single point, 3 runs (24 atoms): from 9 s (120 k-points) to 11 s (128 k-points) on 16 vCPUs (AMD EPYC), summing to 30 s.", "r²SCAN relaxation, 2 runs (24 atoms): 8 s (24 k-points, 5 steps) and 18 s (108 k-points, 6 steps) on 16 vCPUs (AMD EPYC).", "r²SCAN single point with band energies, 2 runs (24 atoms, 81 k-points): 11 s (bands at 15 k-points) and 16 s (bands at 76 k-points) on 16 vCPUs (AMD EPYC).", "r²SCAN+SOC single point with band energies (24 atoms, 30 k-points, bands at 10 k-points): 19 s on 16 vCPUs (AMD EPYC).", "Together these used 36 vCPU-minutes."]}}